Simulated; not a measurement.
{"formula": "Sr3Fe2O6", "space_group": "I4/mmm", "property": "Bader charges", "method": {"name": "r²SCAN+U (U = 2.5 eV on Fe), with Bader's analysis of the density", "program": "our DFT code", "known_error": "In our tests on over 100 crystals, our DFT code's and VASP's mean charges of an element differed by 0.01 e in the median, and by about 0.3 e at most, in perchlorates, where our DFT code's match a calculation with all the electrons."}, "notes": ["A Bader charge is not an oxidation state: in a salt it's usually smaller, and in an alloy it also counts how the atoms share the space.", "Our own script averages the atoms' charges, and gives any maximum of the density on a bond between two like atoms of a non-metal or metalloid to those atoms.", "The remaining notes are on the crystal's structure and ground state.", "In our tests on oxides, the gap in r²SCAN with a U missed measured ones by 0.5 eV on average, and was about as often too wide as too narrow.", "r²SCAN+U can choose the wrong magnetic order, or give one to a crystal that really has none."], "caution": "The crystal's structure or ground state is in some doubt; see the notes after the results.", "values": {"mean_charges_e": {"Sr": 1.59, "Fe": 1.76, "O": -1.38}, "mean_basin_volumes_Å3": {"Sr": 16.2, "Fe": 8.9, "O": 14.3}}, "structure": {"cell": {"a": 3.899, "c": 20.02}, "sites": [["Sr", "2a", 0, 0, 0], ["Sr", "4e", 0, 0, 0.1805], ["Fe", "4e", 0, 0, 0.3977], ["O", "4e", 0, 0, 0.3033], ["O", "8g", 0, 0.5, 0.0843]], "relaxed_in": "r²SCAN+U (U = 2.5 eV on Fe)", "starting_structure": "a calculated one from the Materials Project"}, "ground_state": {"method": "r²SCAN+U", "program": "our DFT code", "energy_above_hull_meV_per_atom": 0, "magnetic_order": "antiferromagnetic"}, "notes_on_the_results": {"notes": ["The remaining notes are on the crystal's structure and ground state.", "Learned potentials relaxed some other structures of this formula and put them higher, and DFT didn't calculate them, so one may still be lower."]}, "run_times": {"this_property": ["Our DFT code, r²SCAN+U single point with Bader charges (22 atoms, 128 k-points, spin-polarised): 22 s on 16 vCPUs (AMD EPYC)."]}}